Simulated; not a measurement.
{"film": "amorphous InGaZnO₄", "defect": "one added H", "method": "Plane-wave PAW DFT in VASP 6.6.1, with the potentials In_d, Ga_d_GW, Zn, O and H, at 450 eV, in a periodic amorphous cell of about 72 metal atoms, made self-consistent at the one k-point (¼, ¼, ¼). Each run begins with a rough one in PBEsol, which in a charged cell gives a BRMIX warning, as it starts from neutral atoms. Every run is a single point at a structure that r²SCAN relaxed in our DFT code, in a cell that a learned potential had quenched. A defect's structure is a minimum from a search about one site. It needn't be the lowest there, nor its charge the stable one. The cell has one defect for about 100 O, and a uniform background cancels any charge. Its O are matched to the perfect film's by the least movement, which also names any vacant site, and a distance from the defect is from the nearest of that site and its H. The O K edge is the absorption of X-rays by one O's 1s electron, in the dipole approximation, as the mean of three polarisations. The cell is made self-consistent, without spin, with a whole 1s electron or half of one taken from that O and from the cell, in the meta-GGA r²SCAN or LAK. With that density held, the empty levels are found at four special k-points. A line's energy is its level, plus the cost in total energy of the whole hole in the same functional, plus one constant for each method, which puts crystalline ZnO's highest peak at 537.6 eV, the median of seven published spectra, which span 1.1 eV. Lines are Gaussians, 1 eV wide at half height, and there are no vibrations or excitations of a second electron. Everything is for 528 to 548 eV. The edge is where the cross-section first reaches 0.25 Mb, the mean energy is weighted by it, and a peak is a maximum that stands out by 3% of the highest. An initial-state shift is the depth of r²SCAN's 1s level with no hole, less the mean in the perfect cell. For that, the levels of the half of the atoms that lie furthest from the defect are aligned with the perfect cell's. The O is the hydroxyl's, or at a vacancy the one within 4 Å whose level the vacancy changes most, up or down. It's compared with the O at the same site of the perfect film. A film's spectrum would be the mean over all its O. The initial-state shifts aren't corrected for the charged defect's periodic images or background. In, Ga and Zn count as bonded to O within 2.65, 2.35 and 2.5 Å, and to H within 2.45, 2.2 and 2.25, and H to O within 1.3.", "film's_making": "The film is modelled by 8 cubic, periodic and stoichiometric cells of 168 atoms, with no surface and no hydrogen of their own. A learned potential cooled each from a melt, at 10 K/ps from 1,900 to 700 K, at no pressure. r²SCAN relaxed the cells to zero pressure, though a cube keeps a shear stress of about 1 GPa, and aged them: it put a vacancy (neutral, and +2) or a proton at each O, or a hydride beside each metal atom, relaxed, undid that and relaxed again, and kept any form that was over 0.04 eV lower with no O–O or metal–metal bond. A wider search can still find lower ones. A sputtered or ALD film isn't made so, and its structure may differ.", "known_errors": "At three sites in r²SCAN with a whole hole, a 3×3×3 mesh in place of the four k-points changed the cross-section by 1% on average, and moved the edge and peaks by at most 0.1 eV, though a faint peak can come or go. No larger cell was tried, and no second code has repeated a spectrum.", "lab_check": "Six measured peaks of crystalline β-Ga₂O₃, In₂O₃ and Mg(OH)₂ were compared with our nearest ones. On the scale that we had fixed beforehand, from the highest peaks of ZnO and MgO, r²SCAN's with a whole hole were 1.0 eV off on average, or 30% of the peaks' spacing, which misses our bar of 15%. That matched different peaks of MgO, so after seeing the spectra we set the scale here on ZnO alone. On it the miss is 0.5 eV (15%) with a whole hole in either functional, which is no fresh test. Half a hole does as well on the oxides, but gives no separate first peak in the hydroxide. The heights weren't checked, and we found no measured spectrum of a film like these or of a defect.", "series": "O K edges: added H atoms in amorphous InGaZnO₄", "cell": {"name": "cell 1, site 98", "atoms_with_no_defect": "In24 Ga24 Zn24 O96", "side_Å": 12.93, "film's_density_g/cm³": 5.84}, "charge": "+1", "hydrogen_is": "a hydroxyl", "atoms_within_4_Å_of_the_defect_or_described_below,_by_their_numbers_in_this_cell,_xyz_in_Å": "H 168: 0.00 0.00 0.00; O 96: -0.84 0.50 -0.07; O 83: 1.51 -1.22 -0.33; Zn 69: 0.47 -0.82 -2.12; In 4: -0.43 2.01 1.38; In 8: -2.37 -1.01 -0.40; O 77: -0.82 -2.06 -1.63; Ga 33: 2.11 -1.19 1.40; O 152: 2.11 0.57 1.89; O 158: -1.36 -2.33 1.05; Zn 68: 0.20 -2.95 -0.11; O 125: 1.18 2.72 0.25; O 93: -0.77 0.55 2.88; O 109: 0.24 0.91 -2.94; O 149: 1.03 -2.16 2.52; O 145: -2.79 0.27 -2.06; In 16: -1.00 -1.63 3.08; In 15: -1.58 1.89 -2.68; In 10: 3.05 1.92 0.53; Zn 58: 3.34 -0.92 -1.46; O 91: 2.23 -0.86 -3.07", "O": "atom 96", "is": "a hydroxyl's O", "neighbours_(and_how_many_O_each_metal_has)": "In at 2.13 Å (5 O), In at 2.19 Å (6 O); H at 0.979 Å", "from_the_defect_Å": 0.98, "in_the_perfect_film": "Zn at 2.06 Å (4 O), In at 2.08 Å (5 O), In at 2.16 Å (6 O), In at 2.41 Å (6 O)", "moved_from_there_Å": 0.44, "initial-state_shift_in_r²SCAN_eV": 0.34, "of_which_the_change_from_the_perfect_film_eV": 0.83, "absorption_in_the_perfect_film": {"cross-section_in_Mb_at_every_0.5_eV_from_528_eV": {"r²SCAN, whole hole": "0.00 0.00 0.00 0.00 0.01 0.05 0.12 0.25 0.45 0.77 1.02 1.03 0.90 0.69 0.57 0.58 0.59 0.57 0.60 0.65 0.70 0.76 0.74 0.70 0.69 0.63 0.51 0.44 0.43 0.39 0.30 0.26 0.28 0.29 0.30 0.29 0.29 0.30 0.30 0.31 0.33", "r²SCAN, half a hole": "0.00 0.00 0.00 0.01 0.04 0.10 0.18 0.29 0.48 0.75 0.99 1.13 1.03 0.81 0.67 0.64 0.66 0.68 0.69 0.70 0.80 0.90 0.94 0.95 0.92 0.80 0.65 0.59 0.56 0.46 0.36 0.34 0.35 0.35 0.35 0.34 0.33 0.33 0.33 0.34 0.35", "LAK, whole hole": "0.00 0.00 0.00 0.00 0.02 0.06 0.14 0.27 0.48 0.80 1.01 1.02 0.89 0.69 0.57 0.56 0.54 0.54 0.58 0.61 0.65 0.72 0.72 0.68 0.65 0.59 0.49 0.43 0.42 0.38 0.30 0.26 0.28 0.29 0.29 0.29 0.30 0.30 0.30 0.31 0.33"}, "peaks_in_eV_(and_Mb)": {"r²SCAN, whole hole": "533.3 (1.05), 538.6 (0.77)", "r²SCAN, half a hole": "533.5 (1.13), 539.5 (0.95)", "LAK, whole hole": "533.2 (1.03), 538.7 (0.73)"}, "edge_eV": {"r²SCAN, whole hole": 531.49, "r²SCAN, half a hole": 531.36, "LAK, whole hole": 531.44}, "mean_energy_eV": {"r²SCAN, whole hole": 538.16, "r²SCAN, half a hole": 538.3, "LAK, whole hole": 538.14}}, "absorption_with_the_defect": {"cross-section_in_Mb_at_every_0.5_eV_from_528_eV": {"r²SCAN, whole hole": "0.00 0.00 0.00 0.00 0.00 0.00 0.00 0.01 0.03 0.09 0.19 0.34 0.57 0.83 1.07 1.30 1.21 1.03 0.95 0.87 0.74 0.67 0.70 0.80 0.85 0.74 0.65 0.64 0.59 0.51 0.45 0.42 0.39 0.31 0.25 0.25 0.27 0.27 0.28 0.34 0.40", "r²SCAN, half a hole": "0.00 0.00 0.00 0.00 0.00 0.00 0.01 0.02 0.06 0.12 0.19 0.32 0.50 0.60 0.71 0.80 0.84 0.89 0.99 1.08 0.98 0.82 0.79 0.94 1.05 1.04 1.03 0.99 0.86 0.71 0.62 0.59 0.49 0.37 0.34 0.34 0.32 0.30 0.34 0.41 0.45", "LAK, whole hole": "0.00 0.00 0.00 0.00 0.00 0.00 0.00 0.01 0.03 0.08 0.17 0.30 0.53 0.83 1.09 1.37 1.31 1.04 0.92 0.84 0.72 0.64 0.67 0.74 0.80 0.73 0.64 0.62 0.59 0.53 0.46 0.42 0.38 0.32 0.25 0.25 0.27 0.27 0.27 0.33 0.39"}, "peaks_in_eV_(and_Mb)": {"r²SCAN, whole hole": "535.6 (1.31), 539.9 (0.86)", "r²SCAN, half a hole": "537.5 (1.08), 540.1 (1.05)", "LAK, whole hole": "535.6 (1.41), 540.0 (0.80)"}, "edge_eV": {"r²SCAN, whole hole": 533.22, "r²SCAN, half a hole": 533.28, "LAK, whole hole": 533.32}, "mean_energy_eV": {"r²SCAN, whole hole": 539.02, "r²SCAN, half a hole": 539.7, "LAK, whole hole": 539.02}}, "change_from_the_perfect_film_eV": {"edge": {"r²SCAN, whole hole": 1.73, "r²SCAN, half a hole": 1.92, "LAK, whole hole": 1.88}, "mean energy": {"r²SCAN, whole hole": 0.86, "r²SCAN, half a hole": 1.4, "LAK, whole hole": 0.88}}, "run_times": ["r²SCAN ground state, with core levels and field gradients, in VASP, 2 runs (168 to 169 atoms): 577 to 1,144 s each on 16 vCPUs (AMD EPYC).", "r²SCAN single point with a core hole, and its absorption at that density, in VASP, 2 runs (168 to 169 atoms): 2,184 to 3,187 s each on 16 vCPUs (AMD EPYC, Intel Xeon).", "r²SCAN single point with half a core hole, and its absorption at that density, in VASP, 2 runs (168 to 169 atoms): 2,050 to 2,472 s each on 16 vCPUs (AMD EPYC).", "LAK single point with a core hole, and its absorption at that density, in VASP, 2 runs (168 to 169 atoms): 2,653 to 3,212 s each on 16 vCPUs (AMD EPYC).", "LAK ground state, with core levels and field gradients, in VASP, 2 runs (168 to 169 atoms): 547 to 791 s each on 16 vCPUs (AMD EPYC)."]}